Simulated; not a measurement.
{"formula": "NaSm(SeO3)(SeO4)", "space_group": "P2_1/c", "property": "Bader charges", "method": {"name": "r²SCAN, with Bader's analysis of the density", "program": "our DFT code", "known_error": "In our tests on ten compounds of lanthanides with 4f in the core, our DFT code's charge on the lanthanide was 0.03 to 0.08 e higher than VASP's, and no other element's differed by more."}, "notes": ["Sites are numbered by element in the order of the structure's list, and are given only where an element's atoms differ by 0.05 e or more.", "A Bader charge is not an oxidation state: in a salt it's usually smaller, and in an alloy it also counts how the atoms share the space.", "Our own script averages the atoms' charges, and gives any maximum of the density on a bond between two like atoms of a non-metal or metalloid to those atoms.", "The remaining notes are on the crystal's structure and ground state.", "Sm is calculated as trivalent, with its 4f electrons held in the core, so their moment and levels are left out. Its PAW file is pslibrary's, regenerated with an added f projector that was set by agreement with VASP.", "Sm's empty 4f level may really lie below the conduction band, and narrow the gap.", "The gap in r²SCAN is usually too narrow, unless a real 4f level lies inside it."], "values": {"mean_charges_e": {"Na": 0.91, "Sm": 2.33, "Se": 2.52, "O": -1.18}, "charges_of_unlike_sites_e": {"Se1": 2.96, "Se2": 2.09, "O1": -1.15, "O2": -1.14, "O3": -1.17, "O4": -1.2, "O5": -1.19, "O6": -1.22, "O7": -1.22}, "mean_basin_volumes_Å3": {"Na": 8.9, "Sm": 14.8, "Se": 12.0, "O": 14.9}}, "structure": {"cell": {"a": 10.628, "b": 6.915, "c": 8.265, "beta": 91.28}, "sites": [["Na", "4e", 0.0634, 0.1263, 0.3113], ["Sm", "4e", 0.4164, 0.6522, 0.6948], ["Se", "4e", 0.1601, 0.644, 0.4584], ["Se", "4e", 0.328, 0.1723, 0.5539], ["O", "4e", 0.0568, 0.6812, 0.953], ["O", "4e", 0.1166, 0.0276, 0.834], ["O", "4e", 0.1875, 0.5661, 0.6455], ["O", "4e", 0.3051, 0.7224, 0.4221], ["O", "4e", 0.3419, 0.1174, 0.3577], ["O", "4e", 0.4082, 0.5025, 0.1607], ["O", "4e", 0.4478, 0.1581, 0.0652]], "relaxed_in": "r²SCAN", "starting_structure": "a measured one from the Crystallography Open Database"}, "ground_state": {"method": "r²SCAN", "program": "our DFT code", "energy_above_hull_meV_per_atom": 0, "magnetic_order_without_4f_moments": "none"}, "run_times": {"this_property": ["Our DFT code, r²SCAN single point with Bader charges (44 atoms, 72 k-points): 60 s on 16 vCPUs (Intel Xeon)."]}}